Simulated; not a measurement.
{"formula": "C4H6O6Zn", "space_group": "P2_1/c", "property": "infrared spectrum", "method": {"name": "r²SCAN+rVV10, from the harmonic vibrations at Γ and the Born charges, with the response to a field in r²SCAN", "program": "dft", "known_error": "In our tests of r²SCAN on 200 measured infrared and Raman lines of 41 crystals, half of the frequencies were within 1.6% and nine in ten within 7%, soft ones worst, but no intensity was compared with a measurement."}, "notes": ["By symmetry, the optical modes are 24Ag + 24Bg, seen in Raman spectra alone; and 26Au + 25Bu, seen in infrared spectra alone.", "Only a few kinds of bond are examined in naming a mode's motion, so it may also stretch others.", "The lines are at their harmonic, transverse frequencies. Stability away from Γ wasn't calculated. Intensities are areas, averaged over directions and for a mole of the formula as it's written. A relative one has the largest as 100, and is null where symmetry forbids the line. Brackets give the direction of the field that is absorbed. Only the main shares of the kinetic energy are given.", "Harmonic stretches of bonds to H lie several per cent above the real ones.", "The remaining notes are on the crystal's structure and ground state.", "The gap in r²SCAN+rVV10 is typically 20 to 30% too narrow, by our tests."], "caution": "Some of these results are doubtful; see the notes after them.", "structure": {"cell": {"a": 3.319, "b": 10.155, "c": 8.812, "beta": 95.94}, "sites": [["Zn", "2a", 0, 0, 0], ["H", "4e", 0.1684, 0.1308, 0.5645], ["H", "4e", 0.4478, 0.2084, 0.9231], ["H", "4e", 0.5248, 0.6773, 0.3923], ["C", "4e", 0.0854, 0.0558, 0.4794], ["C", "4e", 0.1627, 0.0804, 0.3191], ["O", "4e", 0.0524, 0.5084, 0.7234], ["O", "4e", 0.335, 0.1869, 0.288], ["O", "4e", 0.502, 0.1396, 0.0051]], "relaxed_in": "r²SCAN+rVV10", "starting_structure": "a measured one from the Crystallography Open Database"}, "values": {"infrared_active_lines": 51, "strongest_line_cm-1": 2940, "its_intensity_km_per_mol": 3912, "total_intensity_km_per_mol": 16413, "highest_polar_longitudinal_frequency_cm-1": 3219, "lines": [{"frequency_cm-1": 42, "symmetry": "Au (∥ b)", "relative_intensity": 0, "raman_active": false, "kinetic_energy": "Zn 49%, O 36%"}, {"frequency_cm-1": 77, "symmetry": "Au (∥ b)", "relative_intensity": 0, "raman_active": false, "kinetic_energy": "Zn 46%, O 29%, C 24%"}, {"frequency_cm-1": 77, "symmetry": "Bu (⊥ b)", "relative_intensity": 1, "raman_active": false, "kinetic_energy": "Zn 46%, C 30%, O 22%"}, {"frequency_cm-1": 81, "symmetry": "Au (∥ b)", "relative_intensity": 0, "raman_active": false, "kinetic_energy": "C 37%, Zn 32%, O 29%", "motion": "shifts C₄H₂O₄ groups"}, {"frequency_cm-1": 91, "symmetry": "Bu (⊥ b)", "relative_intensity": 0, "raman_active": false, "kinetic_energy": "Zn 72%, O 24%"}, {"frequency_cm-1": 103, "symmetry": "Ag", "relative_intensity": null, "raman_active": true, "kinetic_energy": "O 72%, C 25%", "motion": "turns C₄H₂O₄ groups"}, {"frequency_cm-1": 109, "symmetry": "Bu (⊥ b)", "relative_intensity": 0, "raman_active": false, "kinetic_energy": "C 43%, O 40%", "motion": "shifts C₄H₂O₄ groups"}, {"frequency_cm-1": 119, "symmetry": "Bg", "relative_intensity": null, "raman_active": true, "kinetic_energy": "O 70%, C 28%", "motion": "turns C₄H₂O₄ groups"}, {"frequency_cm-1": 136, "symmetry": "Au (∥ b)", "relative_intensity": 2, "raman_active": false, "kinetic_energy": "Zn 45%, O 33%, C 20%"}, {"frequency_cm-1": 140, "symmetry": "Bg", "relative_intensity": null, "raman_active": true, "kinetic_energy": "O 90%", "motion": "turns C₄H₂O₄ groups"}, {"frequency_cm-1": 146, "symmetry": "Au (∥ b)", "relative_intensity": 0, "raman_active": false, "kinetic_energy": "O 84%", "motion": "bends C₄H₂O₄ groups"}, {"frequency_cm-1": 152, "symmetry": "Bu (⊥ b)", "relative_intensity": 0, "raman_active": false, "kinetic_energy": "O 93%", "motion": "bends C₄H₂O₄ groups"}, {"frequency_cm-1": 152, "symmetry": "Ag", "relative_intensity": null, "raman_active": true, "kinetic_energy": "O 92%", "motion": "turns C₄H₂O₄ groups"}, {"frequency_cm-1": 168, "symmetry": "Ag", "relative_intensity": null, "raman_active": true, "kinetic_energy": "O 79%, C 19%", "motion": "turns C₄H₂O₄ groups"}, {"frequency_cm-1": 182, "symmetry": "Bg", "relative_intensity": null, "raman_active": true, "kinetic_energy": "O 85%", "motion": "turns C₄H₂O₄ groups"}, {"frequency_cm-1": 191, "symmetry": "Ag", "relative_intensity": null, "raman_active": true, "kinetic_energy": "O 54%, C 26%, H 20%"}, {"frequency_cm-1": 193, "symmetry": "Bg", "relative_intensity": null, "raman_active": true, "kinetic_energy": "C 43%, H 29%, O 28%", "motion": "bends C₄H₂O₄ groups"}, {"frequency_cm-1": 194, "symmetry": "Bu (⊥ b)", "relative_intensity": 3, "raman_active": false, "kinetic_energy": "O 43%, C 42%", "motion": "bends C₄H₂O₄ groups"}, {"frequency_cm-1": 199, "symmetry": "Au (∥ b)", "relative_intensity": 0, "raman_active": false, "kinetic_energy": "O 48%, C 44%", "motion": "bends C₄H₂O₄ groups"}, {"frequency_cm-1": 201, "symmetry": "Ag", "relative_intensity": null, "raman_active": true, "kinetic_energy": "O 62%, C 22%, H 16%"}, {"frequency_cm-1": 202, "symmetry": "Bg", "relative_intensity": null, "raman_active": true, "kinetic_energy": "O 84%", "motion": "shifts H₂O groups"}, {"frequency_cm-1": 218, "symmetry": "Bu (⊥ b)", "relative_intensity": 1, "raman_active": false, "kinetic_energy": "O 60%, Zn 28%"}, {"frequency_cm-1": 231, "symmetry": "Au (∥ b)", "relative_intensity": 2, "raman_active": false, "kinetic_energy": "O 63%, Zn 18%, C 15%"}, {"frequency_cm-1": 241, "symmetry": "Ag", "relative_intensity": null, "raman_active": true, "kinetic_energy": "O 83%", "motion": "shifts H₂O groups"}, {"frequency_cm-1": 243, "symmetry": "Bu (⊥ b)", "relative_intensity": 0, "raman_active": false, "kinetic_energy": "O 77%", "motion": "shifts H₂O groups"}, {"frequency_cm-1": 245, "symmetry": "Au (∥ b)", "relative_intensity": 0, "raman_active": false, "kinetic_energy": "O 81%", "motion": "stretches Zn–O"}, {"frequency_cm-1": 273, "symmetry": "Au (∥ b)", "relative_intensity": 2, "raman_active": false, "kinetic_energy": "O 69%, Zn 16%", "motion": "shifts H₂O groups"}, {"frequency_cm-1": 293, "symmetry": "Bg", "relative_intensity": null, "raman_active": true, "kinetic_energy": "O 88%", "motion": "shifts H₂O groups"}, {"frequency_cm-1": 303, "symmetry": "Bu (⊥ b)", "relative_intensity": 5, "raman_active": false, "kinetic_energy": "O 78%", "motion": "shifts H₂O groups"}, {"frequency_cm-1": 342, "symmetry": "Bu (⊥ b)", "relative_intensity": 0, "raman_active": false, "kinetic_energy": "O 68%, Zn 21%", "motion": "shifts H₂O groups"}, {"frequency_cm-1": 352, "symmetry": "Ag", "relative_intensity": null, "raman_active": true, "kinetic_energy": "O 90%", "motion": "shifts H₂O groups"}, {"frequency_cm-1": 358, "symmetry": "Au (∥ b)", "relative_intensity": 0, "raman_active": false, "kinetic_energy": "O 53%, Zn 22%, C 20%", "motion": "stretches Zn–O"}, {"frequency_cm-1": 360, "symmetry": "Bg", "relative_intensity": null, "raman_active": true, "kinetic_energy": "O 82%", "motion": "shifts H₂O groups"}, {"frequency_cm-1": 362, "symmetry": "Bu (⊥ b)", "relative_intensity": 2, "raman_active": false, "kinetic_energy": "C 35%, O 32%, Zn 29%", "motion": "stretches Zn–O"}, {"frequency_cm-1": 383, "symmetry": "Au (∥ b)", "relative_intensity": 0, "raman_active": false, "kinetic_energy": "O 57%, C 20%, Zn 18%", "motion": "stretches Zn–O"}, {"frequency_cm-1": 420, "symmetry": "Ag", "relative_intensity": null, "raman_active": true, "kinetic_energy": "O 75%, C 23%", "motion": "bends C₄H₂O₄ groups"}, {"frequency_cm-1": 430, "symmetry": "Bg", "relative_intensity": null, "raman_active": true, "kinetic_energy": "O 73%, C 25%", "motion": "bends C₄H₂O₄ groups"}, {"frequency_cm-1": 483, "symmetry": "Ag", "relative_intensity": null, "raman_active": true, "kinetic_energy": "O 80%, C 16%", "motion": "bends C₄H₂O₄ groups"}, {"frequency_cm-1": 485, "symmetry": "Bg", "relative_intensity": null, "raman_active": true, "kinetic_energy": "O 84%", "motion": "bends C₄H₂O₄ groups"}, {"frequency_cm-1": 622, "symmetry": "Au (∥ b)", "relative_intensity": 0, "raman_active": false, "kinetic_energy": "O 49%, C 37%", "motion": "bends C₄H₂O₄ groups"}, {"frequency_cm-1": 622, "symmetry": "Bu (⊥ b)", "relative_intensity": 0, "raman_active": false, "kinetic_energy": "O 48%, C 38%", "motion": "bends C₄H₂O₄ groups"}, {"frequency_cm-1": 648, "symmetry": "Ag", "relative_intensity": null, "raman_active": true, "kinetic_energy": "C 59%, H 26%", "motion": "bends C₄H₂O₄ groups"}, {"frequency_cm-1": 650, "symmetry": "Bg", "relative_intensity": null, "raman_active": true, "kinetic_energy": "C 59%, H 26%", "motion": "bends C₄H₂O₄ groups"}, {"frequency_cm-1": 699, "symmetry": "Bu (⊥ b)", "relative_intensity": 10, "raman_active": false, "kinetic_energy": "O 65%, C 28%", "motion": "bends C₄H₂O₄ groups"}, {"frequency_cm-1": 700, "symmetry": "Au (∥ b)", "relative_intensity": 0, "raman_active": false, "kinetic_energy": "O 64%, C 27%", "motion": "bends C₄H₂O₄ groups"}, {"frequency_cm-1": 760, "symmetry": "Ag", "relative_intensity": null, "raman_active": true, "kinetic_energy": "O 57%, C 28%", "motion": "bends C₄H₂O₄ groups"}, {"frequency_cm-1": 767, "symmetry": "Bg", "relative_intensity": null, "raman_active": true, "kinetic_energy": "O 59%, C 26%, H 15%", "motion": "bends C₄H₂O₄ groups"}, {"frequency_cm-1": 796, "symmetry": "Bu (⊥ b)", "relative_intensity": 3, "raman_active": false, "kinetic_energy": "C 87%", "motion": "bends C₄H₂O₄ groups"}, {"frequency_cm-1": 796, "symmetry": "Au (∥ b)", "relative_intensity": 0, "raman_active": false, "kinetic_energy": "C 87%", "motion": "bends C₄H₂O₄ groups"}, {"frequency_cm-1": 875, "symmetry": "Au (∥ b)", "relative_intensity": 1, "raman_active": false, "kinetic_energy": "H 93%", "motion": "turns H₂O groups"}, {"frequency_cm-1": 876, "symmetry": "Ag", "relative_intensity": null, "raman_active": true, "kinetic_energy": "H 94%", "motion": "turns H₂O groups"}, {"frequency_cm-1": 876, "symmetry": "Bg", "relative_intensity": null, "raman_active": true, "kinetic_energy": "H 93%", "motion": "turns H₂O groups"}, {"frequency_cm-1": 876, "symmetry": "Bu (⊥ b)", "relative_intensity": 13, "raman_active": false, "kinetic_energy": "H 93%", "motion": "turns H₂O groups"}, {"frequency_cm-1": 884, "symmetry": "Bg", "relative_intensity": null, "raman_active": true, "kinetic_energy": "H 81%", "motion": "turns H₂O groups"}, {"frequency_cm-1": 897, "symmetry": "Au (∥ b)", "relative_intensity": 0, "raman_active": false, "kinetic_energy": "H 84%", "motion": "turns H₂O groups"}, {"frequency_cm-1": 902, "symmetry": "Ag", "relative_intensity": null, "raman_active": true, "kinetic_energy": "H 85%", "motion": "turns H₂O groups"}, {"frequency_cm-1": 915, "symmetry": "Bu (⊥ b)", "relative_intensity": 16, "raman_active": false, "kinetic_energy": "H 84%", "motion": "turns H₂O groups"}, {"frequency_cm-1": 916, "symmetry": "Ag", "relative_intensity": null, "raman_active": true, "kinetic_energy": "C 61%, H 36%", "motion": "bends C₄H₂O₄ groups"}, {"frequency_cm-1": 917, "symmetry": "Bg", "relative_intensity": null, "raman_active": true, "kinetic_energy": "C 58%, H 39%", "motion": "bends C₄H₂O₄ groups"}, {"frequency_cm-1": 981, "symmetry": "Bu (⊥ b)", "relative_intensity": 1, "raman_active": false, "kinetic_energy": "H 90%", "motion": "turns H₂O groups"}, {"frequency_cm-1": 983, "symmetry": "Ag", "relative_intensity": null, "raman_active": true, "kinetic_energy": "H 93%", "motion": "turns H₂O groups"}, {"frequency_cm-1": 986, "symmetry": "Au (∥ b)", "relative_intensity": 0, "raman_active": false, "kinetic_energy": "H 82%", "motion": "turns H₂O groups"}, {"frequency_cm-1": 989, "symmetry": "Bg", "relative_intensity": null, "raman_active": true, "kinetic_energy": "H 95%", "motion": "turns H₂O groups"}, {"frequency_cm-1": 999, "symmetry": "Bu (⊥ b)", "relative_intensity": 1, "raman_active": false, "kinetic_energy": "H 60%, O 20%, C 19%", "motion": "bends C₄H₂O₄ groups"}, {"frequency_cm-1": 1002, "symmetry": "Au (∥ b)", "relative_intensity": 0, "raman_active": false, "kinetic_energy": "H 92%", "motion": "bends C₄H₂O₄ groups"}, {"frequency_cm-1": 1006, "symmetry": "Au (∥ b)", "relative_intensity": 0, "raman_active": false, "kinetic_energy": "O 43%, H 28%, C 28%"}, {"frequency_cm-1": 1006, "symmetry": "Bu (⊥ b)", "relative_intensity": 2, "raman_active": false, "kinetic_energy": "H 53%, O 26%, C 20%"}, {"frequency_cm-1": 1011, "symmetry": "Ag", "relative_intensity": null, "raman_active": true, "kinetic_energy": "O 39%, C 36%, H 25%", "motion": "stretches C–C"}, {"frequency_cm-1": 1014, "symmetry": "Bg", "relative_intensity": null, "raman_active": true, "kinetic_energy": "O 41%, C 35%, H 24%", "motion": "stretches C–C"}, {"frequency_cm-1": 1226, "symmetry": "Au (∥ b)", "relative_intensity": 0, "raman_active": false, "kinetic_energy": "H 77%, C 16%", "motion": "bends C₄H₂O₄ groups"}, {"frequency_cm-1": 1227, "symmetry": "Bu (⊥ b)", "relative_intensity": 0, "raman_active": false, "kinetic_energy": "H 77%, C 16%", "motion": "bends C₄H₂O₄ groups"}, {"frequency_cm-1": 1309, "symmetry": "Ag", "relative_intensity": null, "raman_active": true, "kinetic_energy": "H 68%, C 28%", "motion": "bends C₄H₂O₄ groups"}, {"frequency_cm-1": 1316, "symmetry": "Bg", "relative_intensity": null, "raman_active": true, "kinetic_energy": "H 68%, C 28%", "motion": "bends C₄H₂O₄ groups"}, {"frequency_cm-1": 1404, "symmetry": "Bu (⊥ b)", "relative_intensity": 29, "raman_active": false, "kinetic_energy": "C 67%, O 30%", "motion": "stretches C–O symmetrically"}, {"frequency_cm-1": 1409, "symmetry": "Au (∥ b)", "relative_intensity": 9, "raman_active": false, "kinetic_energy": "C 67%, O 30%", "motion": "stretches C–O symmetrically"}, {"frequency_cm-1": 1435, "symmetry": "Ag", "relative_intensity": null, "raman_active": true, "kinetic_energy": "C 63%, O 31%", "motion": "stretches C–O symmetrically"}, {"frequency_cm-1": 1440, "symmetry": "Bg", "relative_intensity": null, "raman_active": true, "kinetic_energy": "C 65%, O 32%", "motion": "stretches C–O symmetrically"}, {"frequency_cm-1": 1556, "symmetry": "Au (∥ b)", "relative_intensity": 43, "raman_active": false, "kinetic_energy": "C 65%, O 26%", "motion": "stretches C–O antisymmetrically"}, {"frequency_cm-1": 1562, "symmetry": "Ag", "relative_intensity": null, "raman_active": true, "kinetic_energy": "C 72%, O 26%", "motion": "stretches C–O antisymmetrically"}, {"frequency_cm-1": 1601, "symmetry": "Bu (⊥ b)", "relative_intensity": 13, "raman_active": false, "kinetic_energy": "C 67%, O 27%", "motion": "stretches C–O antisymmetrically"}, {"frequency_cm-1": 1604, "symmetry": "Bg", "relative_intensity": null, "raman_active": true, "kinetic_energy": "C 75%, O 25%", "motion": "stretches C–O antisymmetrically"}, {"frequency_cm-1": 1627, "symmetry": "Bu (⊥ b)", "relative_intensity": 3, "raman_active": false, "kinetic_energy": "H 88%", "motion": "bends H₂O groups"}, {"frequency_cm-1": 1638, "symmetry": "Ag", "relative_intensity": null, "raman_active": true, "kinetic_energy": "H 90%", "motion": "bends H₂O groups"}, {"frequency_cm-1": 1639, "symmetry": "Au (∥ b)", "relative_intensity": 1, "raman_active": false, "kinetic_energy": "H 88%", "motion": "bends H₂O groups"}, {"frequency_cm-1": 1660, "symmetry": "Bg", "relative_intensity": null, "raman_active": true, "kinetic_energy": "H 90%", "motion": "bends H₂O groups"}, {"frequency_cm-1": 1682, "symmetry": "Ag", "relative_intensity": null, "raman_active": true, "kinetic_energy": "C 90%", "motion": "stretches C–C antisymmetrically"}, {"frequency_cm-1": 1691, "symmetry": "Bg", "relative_intensity": null, "raman_active": true, "kinetic_energy": "C 84%", "motion": "stretches C–C antisymmetrically"}, {"frequency_cm-1": 2892, "symmetry": "Bu (⊥ b)", "relative_intensity": 81, "raman_active": false, "kinetic_energy": "H 92%", "motion": "stretches O–H"}, {"frequency_cm-1": 2903, "symmetry": "Ag", "relative_intensity": null, "raman_active": true, "kinetic_energy": "H 92%", "motion": "stretches O–H"}, {"frequency_cm-1": 2940, "symmetry": "Au (∥ b)", "relative_intensity": 100, "raman_active": false, "kinetic_energy": "H 94%", "motion": "stretches O–H"}, {"frequency_cm-1": 3032, "symmetry": "Bg", "relative_intensity": null, "raman_active": true, "kinetic_energy": "H 94%", "motion": "stretches O–H"}, {"frequency_cm-1": 3163, "symmetry": "Bu (⊥ b)", "relative_intensity": 58, "raman_active": false, "kinetic_energy": "H 94%", "motion": "stretches O–H"}, {"frequency_cm-1": 3170, "symmetry": "Ag", "relative_intensity": null, "raman_active": true, "kinetic_energy": "H 93%", "motion": "stretches C–H"}, {"frequency_cm-1": 3172, "symmetry": "Bg", "relative_intensity": null, "raman_active": true, "kinetic_energy": "H 91%", "motion": "stretches C–H"}, {"frequency_cm-1": 3176, "symmetry": "Au (∥ b)", "relative_intensity": 0, "raman_active": false, "kinetic_energy": "H 92%", "motion": "stretches C–H"}, {"frequency_cm-1": 3182, "symmetry": "Bu (⊥ b)", "relative_intensity": 9, "raman_active": false, "kinetic_energy": "H 92%", "motion": "stretches C–H"}, {"frequency_cm-1": 3183, "symmetry": "Ag", "relative_intensity": null, "raman_active": true, "kinetic_energy": "H 93%", "motion": "stretches O–H"}, {"frequency_cm-1": 3199, "symmetry": "Au (∥ b)", "relative_intensity": 3, "raman_active": false, "kinetic_energy": "H 92%", "motion": "stretches O–H"}, {"frequency_cm-1": 3207, "symmetry": "Bg", "relative_intensity": null, "raman_active": true, "kinetic_energy": "H 93%", "motion": "stretches O–H"}]}, "ground_state": {"method": "r²SCAN+rVV10", "program": "dft", "energy_above_hull_meV_per_atom": 121, "magnetic_order": "none"}, "notes_on_the_results": {"notes": ["The second strongest line, at 2892 cm⁻¹, is 81% as strong as the strongest, so a small error could make them change places.", "The Born charges, as means over directions and each element's atoms, are 2.39 for Zn, 0.54 for H, 0.75 for C and −1.44 for O. A line's dipole needn't follow from the mean Born charges, since their principal values run from 1.90 to 2.84 for Zn, from 0.05 to 1.83 for H, from −0.68 to 2.54 for C and from −2.42 to −0.70 for O."]}, "run_times": {"this_property": ["r²SCAN+rVV10 finite-difference Γ-point phonons with their ground state (34 atoms, 40 k-points): 3.1 min on 16 vCPUs (AMD EPYC).", "r²SCAN DFPT permittivity and Born charges with their ground state (34 atoms, 40 k-points, further k-points of its own for the field's response): 18 s on 16 vCPUs (AMD EPYC).", "Together these used 54 vCPU-minutes."]}}